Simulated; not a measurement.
{"formula": "W3Cr2", "space_group": "P4/mmm", "property": "magnetic ground state among collinear orders", "method": {"name": "r²SCAN", "program": "dft", "known_error": "On metals of V to Ni other than oxides and halides in our tests, it told rightly whether a magnet has a net moment or is an antiferromagnet in 82 of 96, made strong magnets' net moments 14% too large on average, and gave moments to 13 of 22 that have no magnetic order. Its competing phases and elements may have used any of our builds. Put on one zero, their energies agreed within 0.13 meV per atom in nine of ten, but about one magnetic run in fifty ended in another state."}, "notes": ["The moments are spins alone, and a site's is that within a sphere whose radius is about 0.4 of its atom's shortest bond.", "A label such as W1 counts that element's sites, in the structure's order.", "The values with spin–orbit coupling rest on a further run, with no atom moved and the spins started along c. All the others leave it out.", "Moments that are too large can reverse the polarisation's sign, as they do in iron.", "r²SCAN puts the magnetic metals Cr, Fe and Co too low in energy beside many of their compounds, so one that has been made can seem unstable, most of all where that element is among its competing phases.", "In our tests r²SCAN made most magnetic metals' net moments too large, a few by over half. A weak moment can be several times too large, and even a large one may not be real."], "caution": "Some of these results are doubtful; see the notes after them.", "values": {"magnetic_order": "ferromagnetic", "kind_of_order_is_decided_in_this_method": false, "net_moment_μB_per_formula_unit": 0.21, "magnetisation_T": 0.034, "site_moments_μB": {"W1": -0.12, "W2": 0.06, "W3": -0.12, "W4": -0.07, "Cr1": 0.25, "Cr2": 0.24}, "spin_polarisation_at_fermi_level_percent": -25, "with_spin_orbit": {"sizes_of_spin_moments_μB": {"Cr": 0.24}, "net_spin_moment_μB_per_formula_unit": 0.21}, "without_it_on_the_same_k_points": {"sizes_of_spin_moments_μB": {"Cr": 0.29}, "net_spin_moment_μB_per_formula_unit": 0.26}, "list_of_orders": [{"order": "parallel spins", "energy_meV_per_magnetic_atom": 0}, {"order": "no moments", "energy_meV_per_magnetic_atom": 1.2}]}, "structure": {"cell": {"a": 3.047, "c": 15.237}, "sites": [["W", "1a", 0, 0, 0], ["W", "1d", 0.5, 0.5, 0.5], ["W", "2g", 0, 0, 0.1961], ["W", "2g", 0, 0, 0.3927], ["Cr", "2h", 0.5, 0.5, 0.0982], ["Cr", "2h", 0.5, 0.5, 0.2947]], "relaxed_in": "r²SCAN", "starting_structure": "a calculated one from the Alexandria database"}, "ground_state": {"method": "r²SCAN", "program": "dft", "energy_above_hull_meV_per_atom": 143}, "notes_on_the_results": {"notes": ["By their coarse meshes of k-points, the list's energies can be several meV off.", "The polarisation is averaged over about 0.1 eV, and is negative since it favours the minority spin.", "The magnetic order is undecided, since the lowest states are too close to rank with confidence. The values are for one of them. DFT often gives a metal weak moments that the real one lacks, so this one's may not be real.", "This is the lowest state found from 34 collinear starts. The list's distances and energies, per Cr, are from rougher runs with fewer k-points, on the structure relaxed from parallel spins. With the two compared states relaxed and with the full k-points, the best other state lies 1.6 meV per Cr higher."]}}